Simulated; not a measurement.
{"formula": "C14H10N4S2", "space_group": "P2_1/c", "property": "band gap", "method": {"name": "HSE06, without phonons or spin–orbit coupling, but for the values that name the coupling", "program": "dft", "known_error": ""}, "notes": ["HSE06's band edges were sought on its k-mesh, at points where the ground state's bands lie at or near their edges, and where its own levels pointed to a narrower gap. So a place that symmetry doesn't fix is usually taken from those bands, and is only rough.", "Coordinates of k are in the reciprocal axes of the conventional cell."], "caution": "The crystal's structure or ground state is in some doubt; see the notes after the results.", "values": {"band_gap_eV": 2.86, "gap_type": "indirect", "valence_top_at": "zone-boundary point k = (0.5, 0, −1)", "conduction_bottom_at": "zone-boundary point k = (0, 0.5, 0.5)", "least_direct_gap_eV": 2.89, "least_direct_gap_at": "near k = (0.5, 0.37, −1)", "band_gap_with_spin_orbit_eV": 2.86}, "structure": {"cell": {"a": 3.833, "b": 6.985, "c": 23.717, "beta": 102.99}, "sites": [["C", "4e", 0.012, 0.029, 0.4715], ["C", "4e", 0.0436, 0.5361, 0.1287], ["C", "4e", 0.1131, 0.2103, 0.3867], ["C", "4e", 0.0999, 0.0661, 0.5802], ["C", "4e", 0.2666, 0.5387, 0.3601], ["C", "4e", 0.2867, 0.192, 0.7972], ["C", "4e", 0.3631, 0.61, 0.3122], ["H", "4e", 0.1227, 0.4879, 0.1732], ["H", "4e", 0.2186, 0.605, 0.3987], ["H", "4e", 0.2295, 0.2046, 0.5833], ["H", "4e", 0.2773, 0.3349, 0.7795], ["H", "4e", 0.42, 0.7436, 0.8027], ["N", "4e", 0.2159, 0.1553, 0.8502], ["N", "4e", 0.3754, 0.465, 0.2733], ["S", "4e", 0.1936, 0.2499, 0.4604]], "relaxed_in": "r²SCAN+rVV10", "starting_structure": "a measured one from the Crystallography Open Database"}, "ground_state": {"method": "r²SCAN+rVV10", "program": "dft", "energy_above_hull_meV_per_atom": 264, "band_gap_eV": 2.25, "magnetic_order": "none"}, "notes_on_the_results": {"notes": ["Spin–orbit coupling doesn't change the gap in r²SCAN on this structure, and so is taken not to change HSE06's.", "The remaining notes are on the crystal's structure and ground state.", "The crystal's relaxation moved far from the starting structure.", "Its volume ends 6% smaller and its cell's b ends 7% shorter than in the measured structure from which it began. The calculation leaves out thermal and zero-point expansion."]}, "run_times": {"this_property": ["HSE06 single point with band energies (60 atoms, 18 k-points, bands at 8 k-points): 28 s on 32 vCPUs (Intel Xeon).", "r²SCAN single point, 2 runs (60 atoms): 4 s (18 k-points) and 8 s (64 k-points) on 16 vCPUs (AMD EPYC).", "r²SCAN single point with band energies, 5 runs (60 atoms, 18 k-points): from 7 s (bands at 30 k-points) to 46 s (bands at 61 k-points) on 16 vCPUs, summing to 90 s.", "r²SCAN+SOC single point with band energies (60 atoms, 18 k-points, with a search for the band edges over many further k-points): 31 s on 16 vCPUs (Intel Xeon).", "Together these used 50 vCPU-minutes.", "Of these, the runs added for a study of the band edges with spin–orbit coupling (methods run: r²SCAN, r²SCAN+SOC) used 35 vCPU-minutes.", "A calculation may also rest on runs that weren't added for it."]}}